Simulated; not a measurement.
{"formula": "Mg4Ta2O9", "space_group": "P-3c1", "property": "the electronic and static permittivities, Born charges and optical vibrations at Γ", "method": {"name": "the dielectric response, starting from the crystal as relaxed in r²SCAN+D4", "program": "our DFT code", "run_in": "r²SCAN+D4", "as_run": ["Our DFT code calculated the response to a field by perturbation theory in r²SCAN, and the vibrations at Γ from displacements in r²SCAN+D4, for the relaxed crystal."], "by_quantity": ["birefringence: r²SCAN, of the electrons alone, at long wavelengths; in size", "electronic permittivity: r²SCAN", "refractive index: r²SCAN, of the electrons alone, at long wavelengths"], "in_general": "Perturbation theory gives the electronic permittivity and, except in most magnets, the Born charges. Where it can't take the ground state's functional, another stands in. Harmonic vibrations give the ions' part. Against measurements, r²SCAN's electronic permittivity was typically 5% off (HSE06's 2%), at worst 31% high or 66% low, and the top frequency 3%. Across 120 crystals, r²SCAN's static permittivity was typically 4% off below 20, and 21% above. Our DFT code gives the electrons' response and force constants. A repeat uses VASP. Our own scripts take slopes where runs give only forces or Berry phases, impose symmetry and sum rules, find the modes, and apply Gonze and Lee's formulas."}, "notes": ["Our DFT code calculated the response to a field by perturbation theory in r²SCAN, and the vibrations at Γ from displacements in r²SCAN+D4, for the relaxed crystal."], "structure": {"cell": {"a": 5.145, "c": 13.996}, "sites": [["Mg", "4d", "1/3", "2/3", 0.0162], ["Mg", "4d", "1/3", "2/3", 0.3094], ["Ta", "4c", 0, 0, 0.1425], ["O", "6f", 0.2888, 0, 0.25], ["O", "12g", 0.0286, 0.3472, 0.9154]], "relaxed_in": "r²SCAN+D4", "starting_structure": "a measured one from the Crystallography Open Database"}, "values": {"electronic_permittivity": "3.59 (in r²SCAN)", "static_permittivity": 11.8, "refractive_index": "1.895 (in r²SCAN)", "birefringence": "0.02 (in r²SCAN)", "lowest_optical_vibration_at_Γ_in_cm⁻¹": 77, "highest_vibration_at_Γ_without_the_longitudinal_shift_in_cm⁻¹": 822, "highest_vibration_at_Γ_with_the_longitudinal_shift_in_cm⁻¹": 822}, "notes_on_the_results": {"notes": ["Electronic permittivity ε∞, with the ions held: 3.62 in the plane of a and b and 3.54 along c, with a mean of 3.59. Well below the gap and above the vibrations, the mean gives a refractive index of 1.895, and the birefringence is 0.020, with the lower index for a field along c.", "Born charges in e, as means over directions: Mg1 +2.46, Mg2 +2.08 (principal values +1.58, +2.33 and +2.33), Ta +5.16, O1 −2.14 (principal values −2.66, −2.36 and −1.38), O2 −2.16 (principal values −3.54, −1.62 and −1.33).", "Static permittivity, with the ions free and the cell held: 11.3 in the plane of a and b and 12.8 along c, with a mean of 11.8. Of the 8.18 that the ions add to the mean, 1.69 comes from the vibration at 295 cm⁻¹ (kinetic energy 75% O and 19% Mg), 1.20 from that at 305 cm⁻¹ (59% O and 40% Mg) and 0.83 from that at 388 cm⁻¹ (81% O and 18% Mg). The polar vibrations' mean frequency, weighted by what each adds and taken over inverse squares, is 349 cm⁻¹. That leaves out those under 196 cm⁻¹, which together add only 0.09.", "Optical vibrations at Γ, without the longitudinal shift, run from 77 to 822 cm⁻¹, and number 87. The lowest one's kinetic energy is 71% Ta, 16% O and 13% Mg, and the highest one's 97% O. With the field that a long polar wave brings, the polar vibrations reach 813 cm⁻¹ at most, so the highest frequency is still the 822 of one that isn't polar."]}, "run_times": {"this_calculation": ["Our DFT code, r²SCAN+D4 finite-difference Γ-point phonons with their ground state (30 atoms, 36 k-points): 5.7 min on 16 vCPUs (Intel Xeon).", "Our DFT code, r²SCAN DFPT permittivity and Born charges with their ground state (30 atoms, 36 k-points, 36-point k-mesh for the field's response in a reduced basis): 2.7 min on 16 vCPUs (Intel Xeon).", "Together these used 2.2 vCPU-hours."]}}